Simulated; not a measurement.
{"formula": "C12H8BrFO", "space_group": "Cc", "property": "electric field gradients and quadrupole couplings", "method": {"name": "r²SCAN+rVV10", "program": "dft", "known_error": "In our tests on 74 crystals, 83 quadrupole couplings of various elements lay typically 10% from the measured ones, and within 25% four times in five, though small ones can be far off."}, "notes": ["The gradients are for atoms at rest. Vzz is the tensor's principal value of largest size. A coupling is the size of eQVzz/h, for the isotope's tabulated quadrupole moment Q (Stone, IAEA, INDC(NDS)-0833, 2021). A site's number counts its element's sites in the structure's order.", "Our tests had no ²H. Where water or a CH₃, NH₃ or NH₄ group turns, a measured coupling is an average, and can be far smaller.", "The remaining notes are on the crystal's structure and ground state.", "In a crystal of molecules, the gap in r²SCAN+rVV10 was typically 35 to 45% narrower than by G₀W₀ in our tests."], "caution": "Some of these results are doubtful; see the notes after them.", "values": {"sites": {"C1": {"Vzz_1e21_V_per_m2": 2.59, "asymmetry": 0.16}, "C2": {"Vzz_1e21_V_per_m2": 2.29, "asymmetry": 0.12}, "C3": {"Vzz_1e21_V_per_m2": 4.31, "asymmetry": 0.95}, "C4": {"Vzz_1e21_V_per_m2": 2.41, "asymmetry": 0.09}, "C5": {"Vzz_1e21_V_per_m2": -3.24, "asymmetry": 0.84}, "C6": {"Vzz_1e21_V_per_m2": -3.55, "asymmetry": 0.55}, "C7": {"Vzz_1e21_V_per_m2": 2.28, "asymmetry": 0.1}, "C8": {"Vzz_1e21_V_per_m2": 2.61, "asymmetry": 0.18}, "C9": {"Vzz_1e21_V_per_m2": 2.21, "asymmetry": 0.14}, "C10": {"Vzz_1e21_V_per_m2": 2.45, "asymmetry": 0.11}, "C11": {"Vzz_1e21_V_per_m2": -3.58, "asymmetry": 0.51}, "C12": {"Vzz_1e21_V_per_m2": 2.48, "asymmetry": 0.16}, "H1": {"Vzz_1e21_V_per_m2": 2.87, "asymmetry": 0.05, "isotope": "2H", "quadrupole_coupling_size_MHz": 0.199, "highest_NQR_line_MHz": 0.152}, "H2": {"Vzz_1e21_V_per_m2": 2.83, "asymmetry": 0.07, "isotope": "2H", "quadrupole_coupling_size_MHz": 0.196, "highest_NQR_line_MHz": 0.15}, "H3": {"Vzz_1e21_V_per_m2": 2.87, "asymmetry": 0.07, "isotope": "2H", "quadrupole_coupling_size_MHz": 0.199, "highest_NQR_line_MHz": 0.152}, "H4": {"Vzz_1e21_V_per_m2": 2.89, "asymmetry": 0.06, "isotope": "2H", "quadrupole_coupling_size_MHz": 0.199, "highest_NQR_line_MHz": 0.153}, "H5": {"Vzz_1e21_V_per_m2": 2.88, "asymmetry": 0.07, "isotope": "2H", "quadrupole_coupling_size_MHz": 0.199, "highest_NQR_line_MHz": 0.153}, "H6": {"Vzz_1e21_V_per_m2": 2.9, "asymmetry": 0.06, "isotope": "2H", "quadrupole_coupling_size_MHz": 0.2, "highest_NQR_line_MHz": 0.153}, "H7": {"Vzz_1e21_V_per_m2": 2.89, "asymmetry": 0.07, "isotope": "2H", "quadrupole_coupling_size_MHz": 0.2, "highest_NQR_line_MHz": 0.153}, "H8": {"Vzz_1e21_V_per_m2": 2.82, "asymmetry": 0.08, "isotope": "2H", "quadrupole_coupling_size_MHz": 0.195, "highest_NQR_line_MHz": 0.15}, "O": {"Vzz_1e21_V_per_m2": 17.9, "asymmetry": 0.77, "isotope": "17O", "quadrupole_coupling_size_MHz": 11.1, "highest_NQR_line_MHz": 3.04}, "Br": {"Vzz_1e21_V_per_m2": 73.3, "asymmetry": 0.07, "Vzz_axis": "towards a neighbouring C", "isotope": "79Br", "quadrupole_coupling_size_MHz": 547, "highest_NQR_line_MHz": 274}, "F": {"Vzz_1e21_V_per_m2": 27.6, "asymmetry": 0.16}}}, "structure": {"cell": {"a": 5.87, "b": 22.965, "c": 7.314, "beta": 93.66}, "sites": [["C", "4a", 0, 0.0074, 0], ["C", "4a", 0.0138, 0.2987, 0.6712], ["C", "4a", 0.0404, 0.3025, -0.0029], ["C", "4a", 0.1344, 0.1183, 0.8944], ["C", "4a", 0.2056, 0.0159, 0.92], ["C", "4a", 0.2142, 0.331, 0.6698], ["C", "4a", 0.242, 0.3337, 0.9988], ["C", "4a", 0.2739, 0.0707, 0.865], ["C", "4a", 0.3309, 0.348, 0.8327], ["C", "4a", 0.3621, 0.445, 0.5304], ["C", "4a", 0.4319, 0.3898, 0.4793], ["C", "4a", 0.4247, 0.2158, 0.3366], ["H", "4a", 0.1825, 0.1615, 0.8521], ["H", "4a", 0.2022, 0.4508, 0.5944], ["H", "4a", 0.2686, 0.2406, 0.3412], ["H", "4a", 0.3281, 0.3465, 0.128], ["H", "4a", 0.4333, 0.0766, 0.8006], ["H", "4a", 0.4298, 0.2152, 0.0426], ["H", "4a", 0.4474, 0.4643, 0.0396], ["H", "4a", 0.4899, 0.3719, 0.8307], ["O", "4a", 0.2958, 0.3416, 0.5006], ["Br", "4a", 0.3976, 0.0493, 0.3879], ["F", "4a", 0.4525, 0.2104, 0.6593]], "relaxed_in": "r²SCAN+rVV10", "starting_structure": "a measured one from the Crystallography Open Database"}, "ground_state": {"method": "r²SCAN+rVV10", "program": "dft", "energy_above_hull_meV_per_atom": 252, "magnetic_order": "none"}, "notes_on_the_results": {"notes": ["Among the atoms of Br, Vzz lies along 2 different directions.", "By Löwdin's projections, Br's p orbital along the axis of Vzz holds 1.20 electrons, and the two across it 1.94 each on average. These counts move charge from anions to cations, so they compare only between sites with like neighbours, and to about 0.03 electron. In our tests such counts followed large changes of a gradient, but not always those of about 10%.", "Where the asymmetry is near 1, Vzz's sign and axis say little."]}, "run_times": {"this_property": ["r²SCAN+rVV10 single point with electric field gradients (46 atoms, 80 k-points): 21 s on 16 vCPUs (AMD EPYC).", "r²SCAN+rVV10 single point (46 atoms, 80 k-points): 38 s on 16 vCPUs (AMD EPYC).", "Together these used 16 vCPU-minutes."]}}